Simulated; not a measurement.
{"series": "dissociative adsorption, as the top layers change (reaction: Ge₂H₆(g) → GeH₃* + GeH₃*; crystal: Si; face: (001)-2×1; cover of the other sites: none; site: whichever two nearby dimer atoms give the lowest path)", "what_changes": "the top layers", "about": "These values are gathered from the members' own records, and the series may have further members that aren't given here. A pair of members is compared in the methods that have both. The methods disagree on it if two put it in opposite orders, each by more than any stated margin, and it's otherwise too close to tell if one is within that margin. Signs are counted likewise. A percentage is null where the mean size is within the margin. Agreement between methods doesn't show that they're right.", "quantities": [{"quantity": "the barrier from the lowest earlier minimum on the surface to the saddle, in eV", "methods_and_checks": ["Plane-wave PAW DFT on slabs in the DFT code, with no zero-point terms. A learned potential proposed the structures, r²SCAN+rVV10 converged them, and any other method is a single point on those. This sort of step missed our check against measurements. Against 3 measured activation energies of hydrides' and HCl's sticking on Si(001) and Ge(001), with zero-point terms added and the lowest of our mechanisms for each, r²SCAN+rVV10 was off by 0.33 eV on average (98% of their mean size), and too low in each. On the same structures the error was 0.26 eV (77%) in HSE06-D3(BJ), 0.21 eV (62%) in rev-vdW-DF2, 0.19 eV (57%) in RPBE. An apparent activation energy of sticking is only a rough measure of the saddle's energy from the gas. RPBE has no dispersion term, so can put a state that dispersion binds, as it does a large adsorbed molecule, far too high. The methods' agreement is therefore also counted without it."], "members": [{"member": "the crystal's own, at whichever two nearby dimer atoms give the lowest path (bare Si and bare Si)", "note": "Its own record lists a doubt.", "r²SCAN+rVV10": 0.62, "HSE06-D3(BJ)": 0.58, "rev-vdW-DF2": 0.6, "RPBE": 0.73}, {"member": "with its top layer of Ge, at whichever two nearby dimer atoms give the lowest path (bare Ge and bare Ge)", "r²SCAN+rVV10": 0.63, "HSE06-D3(BJ)": 0.61, "rev-vdW-DF2": 0.65, "RPBE": 0.84}, {"member": "with its top three layers of Ge, at whichever two nearby dimer atoms give the lowest path (bare Ge and bare Ge)", "r²SCAN+rVV10": 0.62, "HSE06-D3(BJ)": 0.6, "rev-vdW-DF2": 0.68, "RPBE": 0.93}, {"member": "with its top two layers of Ge, at whichever two nearby dimer atoms give the lowest path (bare Ge and bare Ge)", "r²SCAN+rVV10": 0.64, "HSE06-D3(BJ)": 0.63, "rev-vdW-DF2": 0.67, "RPBE": 0.87}], "agreement": {"margin": 0.03, "all methods but RPBE": {"on_each_member's_sign": {"agree": 4, "disagree": 0}, "on_each_pair's_order": {"agree": 0, "disagree": 0, "too_close_to_tell": 6}}, "all methods": {"on_each_member's_sign": {"agree": 4, "disagree": 0}, "on_each_pair's_order": {"agree": 0, "disagree": 0, "too_close_to_tell": 6}}, "HSE06-D3(BJ) against r²SCAN+rVV10": {"on_each_member's_sign": {"agree": 4, "disagree": 0}, "on_each_pair's_order": {"agree": 0, "disagree": 0, "too_close_to_tell": 6}, "mean_difference": -0.0225, "mean_absolute_difference_as_percent_of_the_mean_size": 3.6, "mean_absolute_difference_in_changes_between_members_as_percent_of_their_mean_size": null}, "rev-vdW-DF2 against r²SCAN+rVV10": {"on_each_member's_sign": {"agree": 4, "disagree": 0}, "on_each_pair's_order": {"agree": 0, "disagree": 0, "too_close_to_tell": 6}, "mean_difference": 0.0225, "mean_absolute_difference_as_percent_of_the_mean_size": 5.2, "mean_absolute_difference_in_changes_between_members_as_percent_of_their_mean_size": null}, "RPBE against r²SCAN+rVV10": {"on_each_member's_sign": {"agree": 4, "disagree": 0}, "on_each_pair's_order": {"agree": 0, "disagree": 0, "too_close_to_tell": 6}, "mean_difference": 0.215, "mean_absolute_difference_as_percent_of_the_mean_size": 34.3, "mean_absolute_difference_in_changes_between_members_as_percent_of_their_mean_size": null}}}, {"quantity": "the largest rise on the whole way from the reactants to the products, any desorption included, in eV", "methods_and_checks": ["Plane-wave PAW DFT on slabs in the DFT code, with no zero-point terms. A learned potential proposed the structures, r²SCAN+rVV10 converged them, and any other method is a single point on those. This sort of step missed our check against measurements. Against 3 measured activation energies of hydrides' and HCl's sticking on Si(001) and Ge(001), with zero-point terms added and the lowest of our mechanisms for each, r²SCAN+rVV10 was off by 0.33 eV on average (98% of their mean size), and too low in each. On the same structures the error was 0.26 eV (77%) in HSE06-D3(BJ), 0.21 eV (62%) in rev-vdW-DF2, 0.19 eV (57%) in RPBE. An apparent activation energy of sticking is only a rough measure of the saddle's energy from the gas. RPBE has no dispersion term, so can put a state that dispersion binds, as it does a large adsorbed molecule, far too high. The methods' agreement is therefore also counted without it."], "members": [{"member": "the crystal's own, at whichever two nearby dimer atoms give the lowest path (bare Si and bare Si)", "note": "Its own record lists a doubt.", "r²SCAN+rVV10": 0.62, "HSE06-D3(BJ)": 0.58, "rev-vdW-DF2": 0.6, "RPBE": 0.79}, {"member": "with its top layer of Ge, at whichever two nearby dimer atoms give the lowest path (bare Ge and bare Ge)", "r²SCAN+rVV10": 0.63, "HSE06-D3(BJ)": 0.61, "rev-vdW-DF2": 0.65, "RPBE": 0.99}, {"member": "with its top three layers of Ge, at whichever two nearby dimer atoms give the lowest path (bare Ge and bare Ge)", "r²SCAN+rVV10": 0.62, "HSE06-D3(BJ)": 0.6, "rev-vdW-DF2": 0.68, "RPBE": 1.07}, {"member": "with its top two layers of Ge, at whichever two nearby dimer atoms give the lowest path (bare Ge and bare Ge)", "r²SCAN+rVV10": 0.64, "HSE06-D3(BJ)": 0.63, "rev-vdW-DF2": 0.67, "RPBE": 1.05}], "agreement": {"margin": 0.03, "all methods but RPBE": {"on_each_member's_sign": {"agree": 4, "disagree": 0}, "on_each_pair's_order": {"agree": 0, "disagree": 0, "too_close_to_tell": 6}}, "all methods": {"on_each_member's_sign": {"agree": 4, "disagree": 0}, "on_each_pair's_order": {"agree": 0, "disagree": 0, "too_close_to_tell": 6}}, "HSE06-D3(BJ) against r²SCAN+rVV10": {"on_each_member's_sign": {"agree": 4, "disagree": 0}, "on_each_pair's_order": {"agree": 0, "disagree": 0, "too_close_to_tell": 6}, "mean_difference": -0.0225, "mean_absolute_difference_as_percent_of_the_mean_size": 3.6, "mean_absolute_difference_in_changes_between_members_as_percent_of_their_mean_size": null}, "rev-vdW-DF2 against r²SCAN+rVV10": {"on_each_member's_sign": {"agree": 4, "disagree": 0}, "on_each_pair's_order": {"agree": 0, "disagree": 0, "too_close_to_tell": 6}, "mean_difference": 0.0225, "mean_absolute_difference_as_percent_of_the_mean_size": 5.2, "mean_absolute_difference_in_changes_between_members_as_percent_of_their_mean_size": null}, "RPBE against r²SCAN+rVV10": {"on_each_member's_sign": {"agree": 4, "disagree": 0}, "on_each_pair's_order": {"agree": 0, "disagree": 0, "too_close_to_tell": 6}, "mean_difference": 0.348, "mean_absolute_difference_as_percent_of_the_mean_size": 55.4, "mean_absolute_difference_in_changes_between_members_as_percent_of_their_mean_size": null}}}, {"quantity": "the saddle's energy from the gas, in eV", "methods_and_checks": ["Plane-wave PAW DFT on slabs in the DFT code, with no zero-point terms. A learned potential proposed the structures, r²SCAN+rVV10 converged them, and any other method is a single point on those. This sort of step missed our check against measurements. Against 3 measured activation energies of hydrides' and HCl's sticking on Si(001) and Ge(001), with zero-point terms added and the lowest of our mechanisms for each, r²SCAN+rVV10 was off by 0.33 eV on average (98% of their mean size), and too low in each. On the same structures the error was 0.26 eV (77%) in HSE06-D3(BJ), 0.21 eV (62%) in rev-vdW-DF2, 0.19 eV (57%) in RPBE. An apparent activation energy of sticking is only a rough measure of the saddle's energy from the gas. RPBE has no dispersion term, so can put a state that dispersion binds, as it does a large adsorbed molecule, far too high. The methods' agreement is therefore also counted without it."], "members": [{"member": "the crystal's own, at whichever two nearby dimer atoms give the lowest path (bare Si and bare Si)", "note": "Its own record lists a doubt.", "r²SCAN+rVV10": -0.09, "HSE06-D3(BJ)": -0.33, "rev-vdW-DF2": -0.08, "RPBE": 0.79}, {"member": "with its top layer of Ge, at whichever two nearby dimer atoms give the lowest path (bare Ge and bare Ge)", "r²SCAN+rVV10": 0.0, "HSE06-D3(BJ)": -0.2, "rev-vdW-DF2": 0.09, "RPBE": 0.99}, {"member": "with its top three layers of Ge, at whichever two nearby dimer atoms give the lowest path (bare Ge and bare Ge)", "r²SCAN+rVV10": 0.03, "HSE06-D3(BJ)": -0.17, "rev-vdW-DF2": 0.17, "RPBE": 1.07}, {"member": "with its top two layers of Ge, at whichever two nearby dimer atoms give the lowest path (bare Ge and bare Ge)", "r²SCAN+rVV10": 0.02, "HSE06-D3(BJ)": -0.17, "rev-vdW-DF2": 0.15, "RPBE": 1.05}], "agreement": {"margin": 0.03, "all methods but RPBE": {"on_each_member's_sign": {"agree": 1, "disagree": 3}, "on_each_pair's_order": {"agree": 3, "disagree": 0, "too_close_to_tell": 3}}, "all methods": {"on_each_member's_sign": {"agree": 0, "disagree": 4}, "on_each_pair's_order": {"agree": 3, "disagree": 0, "too_close_to_tell": 3}}, "HSE06-D3(BJ) against r²SCAN+rVV10": {"on_each_member's_sign": {"agree": 1, "disagree": 0, "too_close_to_tell": 3}, "on_each_pair's_order": {"agree": 3, "disagree": 0, "too_close_to_tell": 3}, "mean_difference": -0.208, "mean_absolute_difference_as_percent_of_the_mean_size": 592.9, "mean_absolute_difference_in_changes_between_members_as_percent_of_their_mean_size": 39.5}, "rev-vdW-DF2 against r²SCAN+rVV10": {"on_each_member's_sign": {"agree": 1, "disagree": 0, "too_close_to_tell": 3}, "on_each_pair's_order": {"agree": 3, "disagree": 0, "too_close_to_tell": 3}, "mean_difference": 0.0925, "mean_absolute_difference_as_percent_of_the_mean_size": 264.3, "mean_absolute_difference_in_changes_between_members_as_percent_of_their_mean_size": 113.2}, "RPBE against r²SCAN+rVV10": {"on_each_member's_sign": {"agree": 0, "disagree": 1, "too_close_to_tell": 3}, "on_each_pair's_order": {"agree": 3, "disagree": 0, "too_close_to_tell": 3}, "mean_difference": 0.985, "mean_absolute_difference_as_percent_of_the_mean_size": 2814.3, "mean_absolute_difference_in_changes_between_members_as_percent_of_their_mean_size": 136.8}}}, {"quantity": "the adsorption energy, in eV", "methods_and_checks": ["Plane-wave PAW DFT on slabs in the DFT code, with no zero-point terms. A learned potential proposed the structures, r²SCAN+rVV10 converged them, and any other method is a single point on those. This sort of step missed our check against measurements. Against 3 measured activation energies of hydrides' and HCl's sticking on Si(001) and Ge(001), with zero-point terms added and the lowest of our mechanisms for each, r²SCAN+rVV10 was off by 0.33 eV on average (98% of their mean size), and too low in each. On the same structures the error was 0.26 eV (77%) in HSE06-D3(BJ), 0.21 eV (62%) in rev-vdW-DF2, 0.19 eV (57%) in RPBE. An apparent activation energy of sticking is only a rough measure of the saddle's energy from the gas. RPBE has no dispersion term, so can put a state that dispersion binds, as it does a large adsorbed molecule, far too high. The methods' agreement is therefore also counted without it."], "members": [{"member": "the crystal's own, at whichever two nearby dimer atoms give the lowest path (bare Si and bare Si)", "note": "Its own record lists a doubt.", "r²SCAN+rVV10": -0.71, "HSE06-D3(BJ)": -0.92, "rev-vdW-DF2": -0.67, "RPBE": 0.06}, {"member": "with its top layer of Ge, at whichever two nearby dimer atoms give the lowest path (bare Ge and bare Ge)", "r²SCAN+rVV10": -0.63, "HSE06-D3(BJ)": -0.81, "rev-vdW-DF2": -0.56, "RPBE": 0.15}, {"member": "with its top three layers of Ge, at whichever two nearby dimer atoms give the lowest path (bare Ge and bare Ge)", "r²SCAN+rVV10": -0.6, "HSE06-D3(BJ)": -0.77, "rev-vdW-DF2": -0.51, "RPBE": 0.14}, {"member": "with its top two layers of Ge, at whichever two nearby dimer atoms give the lowest path (bare Ge and bare Ge)", "r²SCAN+rVV10": -0.62, "HSE06-D3(BJ)": -0.8, "rev-vdW-DF2": -0.52, "RPBE": 0.18}], "agreement": {"margin": 0.03, "all methods but RPBE": {"on_each_member's_sign": {"agree": 4, "disagree": 0}, "on_each_pair's_order": {"agree": 3, "disagree": 0, "too_close_to_tell": 3}}, "all methods": {"on_each_member's_sign": {"agree": 0, "disagree": 4}, "on_each_pair's_order": {"agree": 3, "disagree": 0, "too_close_to_tell": 3}}, "HSE06-D3(BJ) against r²SCAN+rVV10": {"on_each_member's_sign": {"agree": 4, "disagree": 0}, "on_each_pair's_order": {"agree": 3, "disagree": 0, "too_close_to_tell": 3}, "mean_difference": -0.185, "mean_absolute_difference_as_percent_of_the_mean_size": 28.9, "mean_absolute_difference_in_changes_between_members_as_percent_of_their_mean_size": 35.3}, "rev-vdW-DF2 against r²SCAN+rVV10": {"on_each_member's_sign": {"agree": 4, "disagree": 0}, "on_each_pair's_order": {"agree": 3, "disagree": 0, "too_close_to_tell": 3}, "mean_difference": 0.075, "mean_absolute_difference_as_percent_of_the_mean_size": 11.7, "mean_absolute_difference_in_changes_between_members_as_percent_of_their_mean_size": 58.8}, "RPBE against r²SCAN+rVV10": {"on_each_member's_sign": {"agree": 0, "disagree": 4}, "on_each_pair's_order": {"agree": 3, "disagree": 0, "too_close_to_tell": 3}, "mean_difference": 0.772, "mean_absolute_difference_as_percent_of_the_mean_size": 120.7, "mean_absolute_difference_in_changes_between_members_as_percent_of_their_mean_size": 55.9}}}, {"quantity": "the reaction energy, in eV", "methods_and_checks": ["Plane-wave PAW DFT on slabs in the DFT code, with no zero-point terms. A learned potential proposed the structures, r²SCAN+rVV10 converged them, and any other method is a single point on those. This sort of step missed our check against measurements. Against 3 measured activation energies of hydrides' and HCl's sticking on Si(001) and Ge(001), with zero-point terms added and the lowest of our mechanisms for each, r²SCAN+rVV10 was off by 0.33 eV on average (98% of their mean size), and too low in each. On the same structures the error was 0.26 eV (77%) in HSE06-D3(BJ), 0.21 eV (62%) in rev-vdW-DF2, 0.19 eV (57%) in RPBE. An apparent activation energy of sticking is only a rough measure of the saddle's energy from the gas. RPBE has no dispersion term, so can put a state that dispersion binds, as it does a large adsorbed molecule, far too high. The methods' agreement is therefore also counted without it."], "members": [{"member": "the crystal's own, at whichever two nearby dimer atoms give the lowest path (bare Si and bare Si)", "note": "Its own record lists a doubt.", "r²SCAN+rVV10": -2.57, "HSE06-D3(BJ)": -2.76, "rev-vdW-DF2": -2.36, "RPBE": -1.74}, {"member": "with its top layer of Ge, at whichever two nearby dimer atoms give the lowest path (bare Ge and bare Ge)", "r²SCAN+rVV10": -2.01, "HSE06-D3(BJ)": -2.21, "rev-vdW-DF2": -1.72, "RPBE": -1.09}, {"member": "with its top three layers of Ge, at whichever two nearby dimer atoms give the lowest path (bare Ge and bare Ge)", "r²SCAN+rVV10": -1.94, "HSE06-D3(BJ)": -2.15, "rev-vdW-DF2": -1.58, "RPBE": -0.97}, {"member": "with its top two layers of Ge, at whichever two nearby dimer atoms give the lowest path (bare Ge and bare Ge)", "r²SCAN+rVV10": -1.95, "HSE06-D3(BJ)": -2.15, "rev-vdW-DF2": -1.61, "RPBE": -0.99}], "agreement": {"margin": 0.03, "all methods but RPBE": {"on_each_member's_sign": {"agree": 4, "disagree": 0}, "on_each_pair's_order": {"agree": 5, "disagree": 0, "too_close_to_tell": 1}}, "all methods": {"on_each_member's_sign": {"agree": 4, "disagree": 0}, "on_each_pair's_order": {"agree": 5, "disagree": 0, "too_close_to_tell": 1}}, "HSE06-D3(BJ) against r²SCAN+rVV10": {"on_each_member's_sign": {"agree": 4, "disagree": 0}, "on_each_pair's_order": {"agree": 5, "disagree": 0, "too_close_to_tell": 1}, "mean_difference": -0.2, "mean_absolute_difference_as_percent_of_the_mean_size": 9.4, "mean_absolute_difference_in_changes_between_members_as_percent_of_their_mean_size": 3.1}, "rev-vdW-DF2 against r²SCAN+rVV10": {"on_each_member's_sign": {"agree": 4, "disagree": 0}, "on_each_pair's_order": {"agree": 5, "disagree": 0, "too_close_to_tell": 1}, "mean_difference": 0.3, "mean_absolute_difference_as_percent_of_the_mean_size": 14.2, "mean_absolute_difference_in_changes_between_members_as_percent_of_their_mean_size": 25.6}, "RPBE against r²SCAN+rVV10": {"on_each_member's_sign": {"agree": 4, "disagree": 0}, "on_each_pair's_order": {"agree": 5, "disagree": 0, "too_close_to_tell": 1}, "mean_difference": 0.92, "mean_absolute_difference_as_percent_of_the_mean_size": 43.4, "mean_absolute_difference_in_changes_between_members_as_percent_of_their_mean_size": 23.6}}}]}